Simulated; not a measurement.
{"formula": "Mn(OH)2", "space_group": "P-3m1", "property": "band gap and magnetic moments under pressure", "method": {"name": "r²SCAN+U+rVV10 (U = 1.7 eV on Mn), from cells of slightly less and more volume with the shape and atoms relaxed, at 0 K", "program": "dft", "known_error": "In our tests of r²SCAN on nine mostly stiff crystals without moments, the gap's dE/d ln V was on average 1.0 eV from the measured one and its dE/dP 7 meV per GPa, though a soft crystal's error per GPa can be many times that, and those tests say nothing of a magnet's slopes."}, "notes": ["Its molecules, chains or layers are only weakly bound to one another, so the modulus, and any slope per GPa, is rough.", "The remaining notes are on the crystal's structure and ground state.", "In our tests on oxides of divalent Mn or Ni, the gap in r²SCAN with a U was mostly too narrow, by up to 1.8 eV.", "r²SCAN+U+rVV10 can choose the wrong magnetic order, or give one to a crystal that really has none."], "structure": {"cell": {"a": 3.316, "c": 4.593}, "sites": [["Mn", "1a", 0, 0, 0], ["O", "2d", "1/3", "2/3", 0.2344], ["H", "2d", "1/3", "2/3", 0.4444]], "relaxed_in": "r²SCAN+U+rVV10 (U = 1.7 eV on Mn)", "starting_structure": "a calculated one from the Materials Project"}, "values": {"gap_slope_with_pressure_meV_per_GPa": 43.5, "gap_slope_with_log_volume_eV": -2.34, "least_direct_gap_slope_with_log_volume_eV": -2.63, "log_moment_slope_with_log_volume": 0.04, "hydrostatic_bulk_modulus_GPa": 53.8}, "measured": ["Measured: bulk modulus 37 GPa (CdI2-type layered hydroxide, high-pressure powder XRD)."], "ground_state": {"method": "r²SCAN+U+rVV10", "program": "dft", "energy_above_hull_meV_per_atom": 0, "band_gap_eV": 2.43, "magnetic_order": "antiferromagnetic"}, "notes_on_the_results": {"notes": ["With 2% less and more volume (steps of 0.02 in ln V), and the shape and atoms relaxed, in the same magnetic order, the pressure changes by +1.14 and −1.01 GPa, which is a bulk modulus of 53.8 GPa. Each 1% of volume changes a by 0.20% and c by 0.61%.", "The r²SCAN+U+rVV10 gap changes by +47 meV when squeezed and by −47 meV when stretched, so dE/d ln V is −2.34 eV and dE/dP is 43.5 meV per GPa.", "The least direct gap changes by +53 meV when squeezed and by −52 meV when stretched, so its dE/d ln V is −2.63 eV and its dE/dP is 48.8 meV per GPa.", "The integral of the spin density's size, which is 0.97 μB per atom, changes by −0.08% when squeezed and by +0.07% when stretched, so d ln m/d ln V is 0.04."]}, "run_times": {"this_property": ["r²SCAN+U+rVV10 relaxation in a fixed cell, 7 runs (20 atoms, 240 k-points, spin-polarised): from 15 s (1 step) to 29 s (5 steps) on 16 vCPUs (AMD EPYC), summing to 2.4 min.", "r²SCAN+U+rVV10 single point with band energies, 3 runs (20 atoms, 240 k-points, bands at 87 k-points, spin-polarised): 14 to 21 s each on 16 vCPUs (AMD EPYC), summing to 54 s.", "Together these used 52 vCPU-minutes."]}}